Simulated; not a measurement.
{"formula": "Ca3Bi2Sb", "space_group": "P6_3/mcm", "property": "orbital make-up of the electronic states", "method": {"name": "r²SCAN+rVV10, with Löwdin's projections of the states", "program": "our DFT code", "known_error": "In our tests on 61 crystals, our DFT code and VASP agreed within 0.05 eV on a centre and 1 point on a share nine times in ten, but another choice of orbitals often changes a share by 10 to 60% of itself, and typically moves a centre by 0.1 eV, or by 0.3 for an early metal's d and 0.7 for a metal's p."}, "notes": ["Our DFT code projects the states on free atoms' orbitals, made orthogonal by Löwdin's method, and our own script averages over energy, so counts and shares are approximate.", "A shell's centre is the mean energy of the middle 80% of its filled states, over all its element's atoms, and its marks are the means around their 10% and 90% points. Its count includes its share of the bonds, so a formally empty shell has one too.", "Energies are from the Fermi level, and states are counted down to −17 eV. A shell may have gaps between its marks, so its centre is a mean and needn't be a level. Weight in a distant band can pull a mark far out, and the centre too.", "Densities of states are of both spins, and are converged to about 5%, except beside narrow peaks and in dips. Those at the Fermi level are averaged over about 0.1 eV, so beside a steep edge they take in its tail.", "The rest of the states lies in shells that aren't named, such as most elements' outer s, or in no orbital, as between the atoms. Most metals' empty p shells aren't projected on, so their neighbours' counts and shares take in part of that weight.", "The empty d shell of Ca is projected on for the shares, and not for the counts.", "The d shell of Ca is wide enough to take in part of the neighbours' states, so its weight at the Fermi level can be too high.", "These states are calculated without spin–orbit coupling, which would split Bi 6p and Sb 5p."], "values": {"filled_shells": {"Bi 6s": {"electrons_per_atom": 1.8, "centre_eV": -10.33, "lower_mark_eV": -11.3, "upper_mark_eV": -8.3}, "Bi 6p": {"electrons_per_atom": 4.4, "centre_eV": -1.71, "lower_mark_eV": -3.3, "upper_mark_eV": -0.5}, "Sb 5s": {"electrons_per_atom": 1.8, "centre_eV": -8.75, "lower_mark_eV": -9.8, "upper_mark_eV": -6.3}, "Sb 5p": {"electrons_per_atom": 4.5, "centre_eV": -1.84, "lower_mark_eV": -3.4, "upper_mark_eV": -0.7}}, "states_at_the_fermi_level_per_eV_per_atom": 0.27, "mean_states_per_eV_per_atom_in_ranges_from_the_fermi_level": {"−1.5 to 0 eV": 0.77, "−0.3 to 0 eV": 0.35, "0 to 0.3 eV": 0.22, "0 to 1.5 eV": 0.19}, "shares_at_the_fermi_level_percent": {"Bi 6p": 54, "Ca 3d": 25, "Sb 5p": 16, "Bi 6s": 2, "Sb 5s": 1, "the rest": 2}, "states_at_the_fermi_level_per_eV_per_atom_of_its_element": {"Ca 3d": 0.13, "Bi 6s": 0.019, "Bi 6p": 0.43, "Sb 5s": 0.011, "Sb 5p": 0.26}}, "structure": {"cell": {"a": 8.415, "c": 6.558}, "sites": [["Ca", "6g", 0.3277, 0, 0.25], ["Bi", "4d", "1/3", "2/3", 0], ["Sb", "2b", 0, 0, 0]], "relaxed_in": "r²SCAN+rVV10", "starting_structure": "a calculated one, made by putting other elements into a structure from the Materials Project or the Crystallography Open Database and relaxing it with the learned potential PET-OMat"}, "ground_state": {"method": "r²SCAN+rVV10", "program": "our DFT code", "energy_above_hull_meV_per_atom": 11, "magnetic_order": "none"}, "notes_on_the_results": {"notes": ["Within 1.5 eV of the Fermi level the density of states, per eV and atom and averaged over about 0.1 eV, is highest (1.37) at −1.30 eV. It stays above half of that from −1.83 to −0.63 eV, which reaches beyond those 1.5 eV. Within 1.5 eV of the Fermi level it is lowest (0.11) at +0.60 eV."]}, "run_times": {"this_property": ["Our DFT code, r²SCAN+rVV10 single point with density of states, 2 runs (12 atoms, 150 k-points, 810-point k-mesh for the density of states): 22 to 25 s each on 16 vCPUs (AMD EPYC).", "Of these, the runs added for the analysis of the shells (methods run: r²SCAN+rVV10) used 5.9 vCPU-minutes.", "Of these, the runs added for the analysis of the Fermi level (methods run: r²SCAN+rVV10) used 6.7 vCPU-minutes.", "A calculation may also rest on runs that weren't added for it."]}}